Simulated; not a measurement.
{"series": "Responses to fields and strains: AlN with 4 Mg on cation sites and 4 Ti on cation sites, in a cell of 48 formula units, as a film", "what_changes": "the strain", "about": "These values are gathered from the members' own records, and the series may have further members that aren't given here. A pair of members is compared in the methods that have both. The methods disagree on it if two put it in opposite orders, each by more than any stated margin, and it's otherwise too close to tell if one is within that margin. Signs are counted likewise. A percentage is null where the mean size is within the margin. Agreement between methods doesn't show that they're right.", "quantities": [{"quantity": "the wurtzite phase's static permittivity along c", "methods_and_checks": ["DFT, for one domain at 0 K, from structures that the learned potential PET-MAD proposed. Each functional has its own relaxations. Against measurements, the static permittivity of stress-free cells in r²SCAN+rVV10 had errors of −35 to +15% (9 values) in AlN and its alloys."], "members": [{"member": "-3%", "r²SCAN+rVV10": 10.03, "r²SCAN": 10.07, "PBEsol": 10.76, "LDA": 10.51}, {"member": "-2%", "r²SCAN+rVV10": 10.3, "r²SCAN": 10.33, "PBEsol": 11.05, "LDA": 10.8}, {"member": "-1%", "r²SCAN+rVV10": 10.59, "r²SCAN": 10.62, "PBEsol": 11.39, "LDA": 11.13}, {"member": "0%", "r²SCAN+rVV10": 10.92, "r²SCAN": 10.94, "PBEsol": 11.77, "LDA": 11.51}, {"member": "1%", "r²SCAN+rVV10": 11.29, "r²SCAN": 11.3, "PBEsol": 12.21, "LDA": 11.95}, {"member": "2%", "r²SCAN+rVV10": 11.71, "r²SCAN": 11.7, "PBEsol": 12.73, "LDA": 12.46}, {"member": "3%", "r²SCAN+rVV10": 12.21, "r²SCAN": 12.16, "PBEsol": 13.36, "LDA": 13.1}], "agreement": {"margin": 0.05, "all methods": {"on_each_member's_sign": {"agree": 7, "disagree": 0}, "on_each_pair's_order": {"agree": 21, "disagree": 0}}, "r²SCAN against r²SCAN+rVV10": {"on_each_member's_sign": {"agree": 7, "disagree": 0}, "on_each_pair's_order": {"agree": 21, "disagree": 0}, "mean_difference": 0.01, "mean_absolute_difference_as_percent_of_the_mean_size": 0.2, "mean_absolute_difference_in_changes_between_members_as_percent_of_their_mean_size": 3.7}, "PBEsol against r²SCAN+rVV10": {"on_each_member's_sign": {"agree": 7, "disagree": 0}, "on_each_pair's_order": {"agree": 21, "disagree": 0}, "mean_difference": 0.889, "mean_absolute_difference_as_percent_of_the_mean_size": 8.1, "mean_absolute_difference_in_changes_between_members_as_percent_of_their_mean_size": 19.1}, "LDA against r²SCAN+rVV10": {"on_each_member's_sign": {"agree": 7, "disagree": 0}, "on_each_pair's_order": {"agree": 21, "disagree": 0}, "mean_difference": 0.63, "mean_absolute_difference_as_percent_of_the_mean_size": 5.7, "mean_absolute_difference_in_changes_between_members_as_percent_of_their_mean_size": 18.4}}}, {"quantity": "the wurtzite phase's e33, in C/m²", "methods_and_checks": ["DFT, for one domain at 0 K, from structures that the learned potential PET-MAD proposed. Each functional has its own relaxations. Against measurements, the constants e of stress-free cells in r²SCAN+rVV10 had errors of −13 to +24% (14 values) in AlN and its alloys."], "members": [{"member": "-3%", "r²SCAN+rVV10": 1.18, "r²SCAN": 1.13, "PBEsol": 1.24, "LDA": 1.32}, {"member": "-2%", "r²SCAN+rVV10": 1.38, "r²SCAN": 1.33, "PBEsol": 1.45, "LDA": 1.54}, {"member": "-1%", "r²SCAN+rVV10": 1.6, "r²SCAN": 1.54, "PBEsol": 1.68, "LDA": 1.77}, {"member": "0%", "r²SCAN+rVV10": 1.83, "r²SCAN": 1.77, "PBEsol": 1.93, "LDA": 2.02}, {"member": "1%", "r²SCAN+rVV10": 2.08, "r²SCAN": 2.02, "PBEsol": 2.2, "LDA": 2.3}, {"member": "2%", "r²SCAN+rVV10": 2.37, "r²SCAN": 2.29, "PBEsol": 2.51, "LDA": 2.62}, {"member": "3%", "r²SCAN+rVV10": 2.69, "r²SCAN": 2.61, "PBEsol": 2.88, "LDA": 3.0}], "agreement": {"margin": 0.015, "all methods": {"on_each_member's_sign": {"agree": 7, "disagree": 0}, "on_each_pair's_order": {"agree": 21, "disagree": 0}}, "r²SCAN against r²SCAN+rVV10": {"on_each_member's_sign": {"agree": 7, "disagree": 0}, "on_each_pair's_order": {"agree": 21, "disagree": 0}, "mean_difference": -0.0629, "mean_absolute_difference_as_percent_of_the_mean_size": 3.4, "mean_absolute_difference_in_changes_between_members_as_percent_of_their_mean_size": 2.1}, "PBEsol against r²SCAN+rVV10": {"on_each_member's_sign": {"agree": 7, "disagree": 0}, "on_each_pair's_order": {"agree": 21, "disagree": 0}, "mean_difference": 0.109, "mean_absolute_difference_as_percent_of_the_mean_size": 5.8, "mean_absolute_difference_in_changes_between_members_as_percent_of_their_mean_size": 8.2}, "LDA against r²SCAN+rVV10": {"on_each_member's_sign": {"agree": 7, "disagree": 0}, "on_each_pair's_order": {"agree": 21, "disagree": 0}, "mean_difference": 0.206, "mean_absolute_difference_as_percent_of_the_mean_size": 11.0, "mean_absolute_difference_in_changes_between_members_as_percent_of_their_mean_size": 10.6}}}, {"quantity": "the wurtzite phase's d33 with its plane clamped, in pm/V", "methods_and_checks": ["DFT, for one domain at 0 K, from structures that the learned potential PET-MAD proposed. Each functional has its own relaxations. Against measurements, the constants d of stress-free cells in r²SCAN+rVV10 had errors of −22 to +28% (9 values) in AlN and its alloys."], "members": [{"member": "-3%", "r²SCAN+rVV10": 2.96, "r²SCAN": 2.84, "PBEsol": 3.36, "LDA": 3.41}, {"member": "-2%", "r²SCAN+rVV10": 3.74, "r²SCAN": 3.61, "PBEsol": 4.26, "LDA": 4.31}, {"member": "-1%", "r²SCAN+rVV10": 4.69, "r²SCAN": 4.54, "PBEsol": 5.38, "LDA": 5.42}, {"member": "0%", "r²SCAN+rVV10": 5.88, "r²SCAN": 5.68, "PBEsol": 6.79, "LDA": 6.83}, {"member": "1%", "r²SCAN+rVV10": 7.38, "r²SCAN": 7.12, "PBEsol": 8.63, "LDA": 8.68}, {"member": "2%", "r²SCAN+rVV10": 9.41, "r²SCAN": 9.03, "PBEsol": 11.19, "LDA": 11.29}, {"member": "3%", "r²SCAN+rVV10": 12.34, "r²SCAN": 11.74, "PBEsol": 15.1, "LDA": 15.37}], "agreement": {"margin": 0.05, "all methods": {"on_each_member's_sign": {"agree": 7, "disagree": 0}, "on_each_pair's_order": {"agree": 21, "disagree": 0}}, "r²SCAN against r²SCAN+rVV10": {"on_each_member's_sign": {"agree": 7, "disagree": 0}, "on_each_pair's_order": {"agree": 21, "disagree": 0}, "mean_difference": -0.263, "mean_absolute_difference_as_percent_of_the_mean_size": 4.0, "mean_absolute_difference_in_changes_between_members_as_percent_of_their_mean_size": 4.9}, "PBEsol against r²SCAN+rVV10": {"on_each_member's_sign": {"agree": 7, "disagree": 0}, "on_each_pair's_order": {"agree": 21, "disagree": 0}, "mean_difference": 1.19, "mean_absolute_difference_as_percent_of_the_mean_size": 17.9, "mean_absolute_difference_in_changes_between_members_as_percent_of_their_mean_size": 24.1}, "LDA against r²SCAN+rVV10": {"on_each_member's_sign": {"agree": 7, "disagree": 0}, "on_each_pair's_order": {"agree": 21, "disagree": 0}, "mean_difference": 1.27, "mean_absolute_difference_as_percent_of_the_mean_size": 19.2, "mean_absolute_difference_in_changes_between_members_as_percent_of_their_mean_size": 25.9}}}, {"quantity": "the wurtzite phase's thickness coupling kt², in %", "methods_and_checks": ["DFT, for one domain at 0 K, from structures that the learned potential PET-MAD proposed. Each functional has its own relaxations. Against measurements, the coupling of stress-free cells in r²SCAN+rVV10 had errors of −4 to +94% (7 values) in AlN and its alloys."], "members": [{"member": "-3%", "r²SCAN+rVV10": 3.8, "r²SCAN": 3.5, "PBEsol": 4.2, "LDA": 4.6}, {"member": "-2%", "r²SCAN+rVV10": 5.4, "r²SCAN": 5.0, "PBEsol": 6.0, "LDA": 6.5}, {"member": "-1%", "r²SCAN+rVV10": 7.4, "r²SCAN": 6.9, "PBEsol": 8.2, "LDA": 8.9}, {"member": "0%", "r²SCAN+rVV10": 10.0, "r²SCAN": 9.4, "PBEsol": 11.2, "LDA": 11.9}, {"member": "1%", "r²SCAN+rVV10": 13.3, "r²SCAN": 12.6, "PBEsol": 15.0, "LDA": 15.9}, {"member": "2%", "r²SCAN+rVV10": 17.7, "r²SCAN": 16.7, "PBEsol": 20.0, "LDA": 21.1}, {"member": "3%", "r²SCAN+rVV10": 23.5, "r²SCAN": 22.1, "PBEsol": 26.9, "LDA": 28.5}], "agreement": {"margin": 0.15, "all methods": {"on_each_member's_sign": {"agree": 7, "disagree": 0}, "on_each_pair's_order": {"agree": 21, "disagree": 0}}, "r²SCAN against r²SCAN+rVV10": {"on_each_member's_sign": {"agree": 7, "disagree": 0}, "on_each_pair's_order": {"agree": 21, "disagree": 0}, "mean_difference": -0.7, "mean_absolute_difference_as_percent_of_the_mean_size": 6.0, "mean_absolute_difference_in_changes_between_members_as_percent_of_their_mean_size": 5.2}, "PBEsol against r²SCAN+rVV10": {"on_each_member's_sign": {"agree": 7, "disagree": 0}, "on_each_pair's_order": {"agree": 21, "disagree": 0}, "mean_difference": 1.49, "mean_absolute_difference_as_percent_of_the_mean_size": 12.8, "mean_absolute_difference_in_changes_between_members_as_percent_of_their_mean_size": 14.8}, "LDA against r²SCAN+rVV10": {"on_each_member's_sign": {"agree": 7, "disagree": 0}, "on_each_pair's_order": {"agree": 21, "disagree": 0}, "mean_difference": 2.33, "mean_absolute_difference_as_percent_of_the_mean_size": 20.1, "mean_absolute_difference_in_changes_between_members_as_percent_of_their_mean_size": 20.4}}}, {"quantity": "the wurtzite phase's C33, in GPa", "methods_and_checks": ["DFT, for one domain at 0 K, from structures that the learned potential PET-MAD proposed. Each functional has its own relaxations. Against measurements, the stiffness of stress-free cells in r²SCAN+rVV10 had errors of −16 to +14% (19 values) in AlN and its alloys."], "members": [{"member": "-3%", "r²SCAN+rVV10": 399.0, "r²SCAN": 397.0, "PBEsol": 369.0, "LDA": 386.0}, {"member": "-2%", "r²SCAN+rVV10": 370.0, "r²SCAN": 369.0, "PBEsol": 341.0, "LDA": 356.0}, {"member": "-1%", "r²SCAN+rVV10": 341.0, "r²SCAN": 341.0, "PBEsol": 313.0, "LDA": 326.0}, {"member": "0%", "r²SCAN+rVV10": 312.0, "r²SCAN": 312.0, "PBEsol": 285.0, "LDA": 296.0}, {"member": "1%", "r²SCAN+rVV10": 282.0, "r²SCAN": 284.0, "PBEsol": 255.0, "LDA": 265.0}, {"member": "2%", "r²SCAN+rVV10": 252.0, "r²SCAN": 254.0, "PBEsol": 225.0, "LDA": 232.0}, {"member": "3%", "r²SCAN+rVV10": 218.0, "r²SCAN": 222.0, "PBEsol": 191.0, "LDA": 195.0}], "agreement": {"margin": 1.5, "all methods": {"on_each_member's_sign": {"agree": 7, "disagree": 0}, "on_each_pair's_order": {"agree": 21, "disagree": 0}}, "r²SCAN against r²SCAN+rVV10": {"on_each_member's_sign": {"agree": 7, "disagree": 0}, "on_each_pair's_order": {"agree": 21, "disagree": 0}, "mean_difference": 0.714, "mean_absolute_difference_as_percent_of_the_mean_size": 0.5, "mean_absolute_difference_in_changes_between_members_as_percent_of_their_mean_size": 3.1}, "PBEsol against r²SCAN+rVV10": {"on_each_member's_sign": {"agree": 7, "disagree": 0}, "on_each_pair's_order": {"agree": 21, "disagree": 0}, "mean_difference": -27.9, "mean_absolute_difference_as_percent_of_the_mean_size": 9.0, "mean_absolute_difference_in_changes_between_members_as_percent_of_their_mean_size": 1.7}, "LDA against r²SCAN+rVV10": {"on_each_member's_sign": {"agree": 7, "disagree": 0}, "on_each_pair's_order": {"agree": 21, "disagree": 0}, "mean_difference": -16.9, "mean_absolute_difference_as_percent_of_the_mean_size": 5.4, "mean_absolute_difference_in_changes_between_members_as_percent_of_their_mean_size": 5.3}}}]}